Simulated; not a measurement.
{"formula": "Y2HfO5", "space_group": "Cmcm", "property": "electronic permittivity and Born charges", "method": {"name": "HSE06 perturbation theory, with the ions held, on the structure from r²SCAN", "program": "dft", "known_error": "In our tests of HSE06 on 19 crystals without moments, the electronic permittivity was typically 2% from the measured one, and at worst 35% too low."}, "notes": ["The indices and the reflectance, at normal incidence, hold well below the gap and above the vibrations, and the polarisability is by Clausius and Mossotti's relation. A single permittivity is a mean over directions, and the single index and the reflectance follow from the mean electronic permittivity. The principal indices are listed lowest first, and the birefringence is their spread.", "Tensors have x along a and y in the plane of a and b, and a Born tensor is that of the atom at its site's listed position, with a row for each direction of the field. An element's sites are numbered in the structure's order.", "The structure's stability wasn't tested in HSE06.", "The values leave out spin–orbit coupling.", "The remaining notes are on the crystal's structure and ground state.", "The gap in r²SCAN is typically 20 to 30% too narrow, by our tests."], "caution": "The crystal's structure or ground state is in some doubt; see the notes after the results.", "values": {"electronic_permittivity": 3.37, "refractive_index": 1.84, "principal_refractive_indices": [1.813, 1.839, 1.854], "birefringence": 0.041, "reflectance_below_the_gap": 0.087, "electronic_polarisability_Å3_per_formula_unit": 13.1, "electronic_permittivity_tensor": [[3.29, 0, 0], [0, 3.38, 0], [0, 0, 3.44]], "born_charges_e": [{"site": "Y", "mean": 3.59, "tensor": [[3.42, 0, 0], [0, 3.87, 0.11], [0, 0.08, 3.47]]}, {"site": "Hf", "mean": 4.83, "tensor": [[4.55, 0, 0], [0, 4.29, 0], [0, 0, 5.66]]}, {"site": "O1", "mean": -2.38, "tensor": [[-3.59, 0, 0], [0, -1.52, 0], [0, 0, -2.04]]}, {"site": "O2", "mean": -2.4, "tensor": [[-1.02, 0, 0], [0, -3.24, -0.67], [0, -0.88, -2.95]]}, {"site": "O3", "mean": -2.41, "tensor": [[-2.88, 0, 0], [0, -2.01, 0.36], [0, 0.29, -2.33]]}]}, "structure": {"cell": {"a": 4.091, "b": 11.187, "c": 10.835}, "sites": [["Y", "8f", 0, 0.1395, 0.0662], ["Hf", "4c", 0, 0.8232, 0.25], ["O", "4c", 0, 0.2654, 0.25], ["O", "8f", 0, 0.0486, 0.6191], ["O", "8f", 0, 0.2909, 0.5875]], "relaxed_in": "r²SCAN", "starting_structure": "a calculated one from the Materials Project"}, "ground_state": {"method": "r²SCAN", "program": "dft", "energy_above_hull_meV_per_atom": 50, "magnetic_order": "none"}, "notes_on_the_results": {"notes": ["The remaining notes are on the crystal's structure and ground state.", "Another structure of this formula, one from the Materials Project in space group Pnma, lies 18 meV per atom below the crystal."]}, "run_times": {"this_property": ["HSE06 single point (16 atoms, 12 k-points): 14 s on 16 vCPUs (AMD EPYC).", "HSE06 DFPT permittivity and Born charges with their ground state (16 atoms, 12 k-points): 4.8 min on 16 vCPUs (AMD EPYC).", "Together these used 80 vCPU-minutes."]}}